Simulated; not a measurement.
{"formula": "YMnW2O8", "space_group": "P1", "property": "magnetic ground state among collinear orders", "method": {"name": "r²SCAN+U (U = 1.7 eV on Mn and 3 eV on W)", "program": "dft", "known_error": "On oxides and halides with a U in our tests, it told rightly whether a magnet has a net moment or is an antiferromagnet in 158 of 184, missed measured ordered moments by 0.3 μB on average, and gave an order to 10 of 11 that really have none. Its competing phases and elements may have used any of our builds. Put on one zero, their energies agreed within 0.13 meV per atom in nine of ten, but about one magnetic run in fifty ended in another state."}, "notes": ["The moments are spins alone, and a site's is that within a sphere whose radius is about 0.4 of its atom's shortest bond. That holds only a third to three quarters of a 4d or 5d ion's spin.", "A label such as W1 counts that element's sites, in the structure's order.", "The values with spin–orbit coupling rest on a further run, with no atom moved and the spins started along c. All the others leave it out.", "The gap in r²SCAN+U may be too narrow, but a U on Mo or W can also open a gap in a crystal that is really a metal.", "The magnetic orders were compared without spin–orbit coupling, which is strong on W, and can change which is lowest."], "caution": "Some of these results are doubtful; see the notes after them.", "values": {"magnetic_order": "antiferromagnetic", "kind_of_order_is_decided_in_this_method": false, "net_moment_μB_per_formula_unit": 0.0, "site_moments_μB": {"Mn": [4.08, -4.08], "W1": [0.35, -0.35], "O2": [0.04, -0.04]}, "with_spin_orbit": {"sizes_of_spin_moments_μB": {"Mn": 4.08, "W": {"from": 0.01, "to": 0.34}}}, "without_it_on_the_same_k_points": {"sizes_of_spin_moments_μB": {"Mn": 4.08, "W": {"from": 0.01, "to": 0.34}}}, "list_of_orders": [{"order": "the ground state's order (spins opposed in all of the Mn–W1 pairs at 3.29 Å, all at 3.40 Å, all at 3.51 Å and none at 5.13 Å)", "energy_meV_per_magnetic_atom": -26}, {"order": "spins opposed in all of the Mn–W1 pairs at 3.29 Å, all at 3.40 Å, all at 3.51 Å and all at 5.13 Å", "energy_meV_per_magnetic_atom": -26}, {"order": "spins opposed in none of the Mn–W1 pairs at 3.29 Å, all at 3.40 Å, all at 3.51 Å and none at 5.13 Å", "energy_meV_per_magnetic_atom": -22}, {"order": "spins opposed in none of the Mn–W1 pairs at 3.29 Å, all at 3.40 Å, all at 3.51 Å and all at 5.13 Å", "energy_meV_per_magnetic_atom": -22}, {"order": "parallel spins", "energy_meV_per_magnetic_atom": 0}]}, "structure": {"cell": {"a": 5.148, "b": 5.76, "c": 6.102, "alpha": 67.38, "beta": 65.44, "gamma": 87.18}, "sites": [["Y", "1a", 0, 0, 0], ["Mn", "1a", 0.5315, 0.6026, 0.9559], ["W", "1a", 0.2517, 0.6356, 0.5302], ["W", "1a", 0.784, 0.2951, 0.5034], ["O", "1a", 0.18, 0.4208, 0.3323], ["O", "1a", 0.2509, 0.904, 0.2599], ["O", "1a", 0.2579, 0.7501, 0.7867], ["O", "1a", 0.3818, 0.2985, 0.7214], ["O", "1a", 0.696, 0.6463, 0.3257], ["O", "1a", 0.7601, 0.1862, 0.2796], ["O", "1a", 0.7714, -0.0145, 0.759], ["O", "1a", 0.8632, 0.4446, 0.7592]], "relaxed_in": "r²SCAN+U (U = 1.7 eV on Mn and 3 eV on W)", "starting_structure": "a calculated one from the Alexandria database"}, "ground_state": {"method": "r²SCAN+U", "program": "dft", "energy_above_hull_meV_per_atom": 70}, "notes_on_the_results": {"notes": ["By their coarse meshes of k-points, the list's energies can be several meV off.", "The magnetic order is undecided, since the lowest states are too close to rank with confidence. One of them has a net moment of 4.0 μB per formula unit, and the values are for another. Spins are opposed in all of the Mn–W1 pairs at 3.27 Å and in all at 3.40 Å. The spins form alternating (012) layers, 2.8 Å apart.", "This is the lowest state found from 16 collinear starts. The list's distances and energies, per magnetic atom, are from rougher runs with fewer k-points, on the structure relaxed from parallel spins. With the two compared states relaxed and with the full k-points, this state lies 28 meV per magnetic atom below parallel spins. The gap depends on the order: in r²SCAN+U and on the same k-points, another state, with a net moment of 4.0 μB per formula unit, has a gap that is 0.06 eV narrower. The list leaves out further states, from −21 up. The atoms that count as magnetic here are all of the Mn and half of the W.", "The electrons with a U may settle in several states, and this is the lowest that a search found in this cell."]}}